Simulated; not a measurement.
{"material": "amorphous Ta₅₃La₄₇ oxide", "family": "amorphous high-κ oxides", "design": {"base": "Ta", "second": "La", "second_percent": 47, "third": null, "third_percent": 0, "fourth": null, "fourth_percent": 0, "nitrogen": 0}, "nominal_atomic_percent": {"La": 15.51, "O": 67.0, "Ta": 17.49}, "method": "One cell of this glass, which learned potentials quenched from the melt and DFT then relaxed. One cell's values scatter about the glass's. Springs kept the hot anions from pairing. So fast a quench leaves more disorder than a real glass has, and the composition may really crystallise or unmix. VASP then calculated the cells in r²SCAN+rVV10 at one k-point, without spin. A cell counts as relaxed if no force is over 0.15 eV/Å. A learned potential proposes how the ions follow a strain or a field, and directions in which it slides are pinned. That can leave one cell's modulus a fifth too high. The moduli are Voigt's averages, an upper bound. Neighbours are counted within 1.32 times the cation's usual distance to its three nearest anions, and their means are over the cations. The mean bond length averages each kind of bond's median. The formation energy is from the elements' crystals and molecules, whose runs had their own cutoff and k-meshes, with no correction. The electrons' responses are plain r²SCAN's. The spectrum is of independent electrons on a finer mesh, with the empty bands raised by HSE06's shift. Tauc's line is fitted where α is 30,000 to 200,000 per cm, and no gap is given where it ends well below the cells' lowest transitions. The index is at 633 nm, from ε∞ in a finite field, with that spectrum's dispersion.", "check_against_measurements": {"summary": "Against measurements on dense films and bulk glasses of oxides and oxynitrides, this method's mean error, and its root-mean-square error in a change, were: density 1% low and 5% (45 cases); Young's modulus 18% low and 21% (29 cases); index 1% high and 3% (34 cases); dielectric constant κ 3% low and 37% (76 cases); Tauc gap 13% low and 23% (31 cases, and 1 with no value). Over amorphous materials of all sorts, they were 1% high and 2% for 50 bond lengths, and 1% high and 13% for 53 coordination numbers. No formation energy or thermal conductivity was compared.", "properties": {"density": {"bar": "met", "least_change_taken_as_resolved": "12%"}, "Young's modulus": {"bar": "missed, with an error in a change of 21% (23% among films), against a bar of 11% and 64% for predicting no change", "least_change_taken_as_resolved": "26%"}, "refractive index": {"bar": "missed, with an error in a change of 4.1% among films, against a bar of 3.5% and 19% for predicting no change", "least_change_taken_as_resolved": "7%"}, "dielectric constant κ": {"bar": "missed, with an error in a change of 37% (45% among films), against a bar of 15% and 90% for predicting no change", "least_change_taken_as_resolved": "57%"}, "Tauc gap": {"bar": "missed, with an error in a change of 23%, against a bar of 9% and 39% for predicting no change", "least_change_taken_as_resolved": "26%"}, "mean bond length": {"bar": "missed, with an error in a change of 2.7% among films, against a bar of 2% and 22% for predicting no change", "least_change_taken_as_resolved": "4%"}, "mean coordination number": {"bar": "missed, with an error in a change of 13% (15% among films), against a bar of 10% and 69% for predicting no change", "least_change_taken_as_resolved": "17%"}}}, "known_limit": "In the comparison with measurements, five of nine films with much La or Zr had a calculated κ of 1.6 to 1.8 times the measured one, though two of LaLuO₃ had a third too little. So a rise in κ that comes from adding either may not be real.", "atoms_in_the_cell": {"La": 16, "O": 69, "Ta": 18}, "density_g_per_cm3": 7.274, "youngs_modulus_gpa": 88.683, "mean_coordination": 6.588, "mean_bond_length_angstrom": 2.26, "formation_energy_ev_per_atom": -3.45, "static_dielectric_constant": 20.992, "refractive_index": 2.063, "tauc_gap_ev": 5.349, "bulk_modulus_gpa": 85.794, "shear_modulus_gpa": 33.397, "electronic_dielectric_constant": 4.115, "hse06_gap_between_levels_at_gamma_ev": 4.899, "failures": [], "structure_from_the_learned_potential": {"cubic_cell_side_angstrom": 11.523, "positions_angstrom": {"La": [[6.754, 2.688, 6.794], [8.875, 3.957, 10.164], [3.564, 4.358, 1.252], [3.869, 6.225, 5.216], [5.319, 10.56, 4.962], [4.535, 7.758, 11.195], [2.839, 1.457, 6.943], [6.007, 10.666, 9.319], [10.322, 8.771, 2.535], [10.981, 9.181, 6.347], [6.939, 1.787, 2.035], [3.605, 0.177, 1.539], [8.954, 8.008, 9.997], [9.089, 4.226, 3.69], [0.906, 6.264, 8.736], [11.337, 2.106, 1.49]], "O": [[3.033, 9.376, 1.158], [5.529, 5.943, 8.033], [11.102, 6.608, 10.738], [6.79, 2.775, 9.509], [1.433, 8.363, 7.569], [1.279, 1.968, 8.867], [5.521, 5.429, 0.327], [3.951, 9.301, 9.467], [2.642, 5.103, 7.381], [9.206, 1.583, 0.13], [3.879, 3.844, 10.33], [7.65, 4.018, 1.583], [8.005, 7.496, 6.848], [10.67, 6.99, 7.367], [7.588, 0.139, 4.625], [4.486, 2.187, 2.599], [5.643, 10.73, 2.58], [3.242, 6.706, 1.369], [4.56, 3.15, 8.051], [0.644, 2.624, 6.369], [9.611, 7.997, 4.726], [7.57, 8.9, 3.365], [4.147, 7.937, 7.111], [7.535, 0.457, 7.873], [2.707, 3.175, 4.894], [8.664, 3.945, 7.492], [8.239, 5.572, 5.408], [1.337, 0.944, 2.809], [8.312, 10.699, 10.031], [8.297, 6.12, 11.422], [4.855, 1.49, 5.555], [6.017, 7.623, 5.339], [10.069, 6.044, 2.288], [3.677, 10.691, 6.765], [3.17, 6.278, 9.729], [5.256, 1.589, 0.139], [1.839, 10.762, 8.788], [1.173, 11.295, 5.842], [6.193, 9.669, 7.127], [6.586, 8.184, 9.29], [4.385, 4.783, 3.353], [8.741, 9.137, 0.656], [10.931, 4.36, 8.554], [3.478, 8.04, 3.827], [3.195, 10.953, 3.854], [9.841, 11.367, 6.5], [0.647, 7.43, 1.656], [9.79, 9.557, 8.274], [7.476, 6.209, 3.154], [1.015, 9.224, 3.484], [4.346, 0.836, 9.12], [10.812, 10.959, 1.176], [1.569, 5.763, 4.704], [1.272, 4.585, 1.17], [10.705, 4.664, 5.904], [6.373, 7.728, 1.284], [9.368, 1.779, 3.08], [7.938, 11.273, 1.507], [5.23, 4.271, 5.793], [9.889, 1.779, 8.481], [1.745, 0.93, 0.006], [11.522, 3.565, 3.466], [5.778, 9.926, 0.06], [10.733, 11.458, 9.993], [6.708, 2.921, 4.103], [9.346, 2.305, 5.698], [10.402, 4.069, 0.364], [8.598, 5.999, 8.878], [10.613, 10.878, 4.041]], "Ta": [[1.036, 0.494, 9.865], [6.157, 7.842, 7.462], [9.322, 0.657, 4.66], [4.028, 4.985, 8.595], [7.777, 7.396, 4.615], [0.981, 4.053, 4.938], [11.299, 5.705, 0.904], [3.026, 9.338, 7.86], [10.528, 3.06, 7.228], [7.09, 5.824, 1.236], [1.332, 11.047, 4.031], [5.029, 2.358, 9.956], [9.323, 11.247, 0.142], [4.773, 3.127, 4.324], [6.856, 9.599, 1.595], [2.39, 8.09, 2.326], [9.254, 11.439, 8.338], [9.203, 5.841, 7.106]]}}, "structure_relaxed_by_dft": {"cubic_cell_side_angstrom": 11.455, "positions_angstrom": {"La": [[6.787, 2.636, 6.721], [8.761, 3.87, 10.146], [3.549, 4.315, 1.228], [3.863, 6.191, 5.18], [5.323, 10.427, 4.908], [4.511, 7.704, 11.126], [2.853, 1.448, 6.817], [5.929, 10.598, 9.287], [10.278, 8.658, 2.529], [10.891, 9.138, 6.322], [6.93, 1.718, 2.017], [3.581, 0.184, 1.51], [8.908, 7.904, 9.877], [9.049, 4.178, 3.649], [0.916, 6.283, 8.718], [11.286, 2.124, 1.464]], "O": [[3.005, 9.322, 1.148], [5.457, 5.892, 7.99], [11.015, 6.615, 10.685], [6.733, 2.744, 9.417], [1.396, 8.356, 7.514], [0.863, 2.068, 8.641], [5.474, 5.39, 0.248], [3.839, 9.282, 9.446], [2.569, 5.07, 7.318], [9.139, 1.533, 0.176], [3.789, 3.762, 10.259], [7.588, 3.946, 1.519], [7.954, 7.411, 6.831], [10.53, 7.01, 7.485], [7.542, 0.218, 4.684], [4.468, 2.212, 2.536], [5.636, 10.744, 2.554], [3.231, 6.648, 1.379], [4.509, 3.106, 7.976], [0.725, 2.606, 6.213], [9.554, 7.938, 4.714], [7.459, 8.843, 3.409], [4.094, 7.902, 7.094], [7.412, 0.442, 7.797], [2.753, 3.289, 4.796], [8.715, 3.834, 7.476], [8.239, 5.482, 5.416], [1.354, 0.944, 2.748], [8.23, 10.671, 10.004], [8.259, 6.095, 11.397], [4.833, 1.496, 5.47], [5.966, 7.555, 5.341], [10.006, 6.038, 2.29], [3.687, 10.641, 6.667], [3.126, 6.207, 9.706], [5.255, 1.503, 0.097], [1.826, 10.851, 8.618], [1.175, 11.242, 5.794], [6.154, 9.594, 7.122], [6.489, 8.114, 9.296], [4.491, 4.812, 3.277], [8.683, 9.061, 0.641], [10.872, 4.4, 8.561], [3.559, 8.042, 3.808], [3.177, 10.869, 3.806], [9.799, 11.315, 6.49], [0.663, 7.372, 1.647], [9.701, 9.513, 8.253], [7.441, 6.133, 3.154], [1.02, 9.122, 3.508], [4.237, 0.804, 9.032], [10.834, 10.809, 1.152], [1.569, 5.852, 4.591], [1.269, 4.54, 1.096], [10.756, 4.658, 5.976], [6.314, 7.667, 1.312], [9.347, 1.784, 3.062], [8.001, 11.146, 1.637], [5.245, 4.263, 5.762], [9.718, 1.768, 8.522], [1.736, 1.088, 11.345], [0.013, 3.614, 3.413], [5.734, 9.887, 0.091], [10.685, 11.344, 9.958], [6.736, 2.922, 4.065], [9.456, 2.304, 5.693], [10.308, 4.042, 0.396], [8.427, 5.883, 8.845], [10.563, 10.795, 4.022]], "Ta": [[0.964, 0.59, 9.724], [6.116, 7.758, 7.448], [9.304, 0.68, 4.661], [3.96, 4.921, 8.537], [7.728, 7.306, 4.627], [0.988, 4.126, 4.892], [11.23, 5.683, 0.896], [2.986, 9.334, 7.798], [10.647, 2.974, 7.319], [7.016, 5.765, 1.235], [1.306, 10.974, 3.982], [4.971, 2.31, 9.863], [9.3, 11.119, 0.181], [4.796, 3.147, 4.264], [6.831, 9.528, 1.615], [2.406, 8.04, 2.346], [9.132, 11.381, 8.307], [9.187, 5.721, 7.12]]}}, "run_times": ["melt and quench on the learned potential PET-MAD-S 1.6 (with VASP's single points, to correct its pressure), 6 runs (97 to 103 atoms): 5,415 to 10,249 s each on 4 vCPUs (AMD EPYC, Intel Xeon).", "r²SCAN+rVV10 relaxation in VASP, 6 runs (97 to 103 atoms): 1,253 to 5,724 s each on 16 vCPUs (AMD EPYC, Intel Xeon).", "r²SCAN response to a field in VASP, 4 runs (97 to 103 atoms): 2,781 to 4,690 s each on 16 vCPUs (AMD EPYC).", "r²SCAN+rVV10 force constants in VASP, 4 runs (97 to 103 atoms): 1,028 to 1,327 s each on 16 vCPUs (AMD EPYC).", "r²SCAN+rVV10 elastic constants in VASP, 6 runs (97 to 103 atoms): 1,438 to 5,231 s each on 16 vCPUs (AMD EPYC, Intel Xeon).", "HSE06 levels in VASP, 4 runs (97 to 103 atoms): 390 to 708 s each on 16 vCPUs (AMD EPYC, Intel Xeon).", "r²SCAN optical spectrum in VASP, 4 runs (97 to 103 atoms): 1,143 to 1,573 s each on 16 vCPUs (AMD EPYC).", "r²SCAN response to a field in VASP (again, by damped steps, as the Born charges had missed their sum rule) (103 atoms): 4,617 s on 16 vCPUs (AMD EPYC)."]}